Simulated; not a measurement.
{"formula": "Ti2CF2", "space_group": "P-3m1", "property": "one free layer's structure and bands, and the energy to peel it off the crystal", "method": {"name": "r²SCAN+rVV10", "program": "dft", "known_error": "In our tests its exfoliation energies lay within the wide scatter of measurements for three crystals and 35% under the one measurement for a fourth, and of gapless layers only graphene has been compared, whose work function it put 0.3 eV too low."}, "notes": ["The layer's values leave out spin–orbit coupling.", "The shortest contact between the crystal's layers is F–F.", "The layer was relaxed with about 14 Å of vacuum between its images, keeping its symmetry, and wasn't tested for distortions or unstable vibrations. Its cell is converged to about 0.3% by its stress, with any steps made between relaxations in fixed cells.", "The space group and the ground state are the bulk crystal's, as are the sizes of the errors in the later notes, though their warnings about the method hold for the layer too."], "values": {"exfoliation_energy_meV_per_Å2": 21.8, "exfoliation_energy_meV_per_atom": 35, "layer_band_gap_eV": 0.0, "layer_states_at_fermi_level_per_eV_per_atom": 0.39, "layer_work_function_eV": 4.65, "layer_magnetic_order": "none", "layer_thickness_between_outermost_nuclei_Å": 4.74, "layer_strain_when_freed_percent": -0.2, "layer_spacing_in_the_crystal_Å": 6.94, "shortest_contact_between_layers_Å": 2.83}, "structure": {"free_layer": {"layer_group_in_its_standard_setting": "p-3m1", "cell": {"a": 3.031, "b": 3.031, "gamma": 120.0}, "columns": ["element", "x", "y", "height_Å"], "atoms": [["Ti", 0.3333, 0.6667, -1.136], ["Ti", 0.6667, 0.3333, 1.136], ["C", 0.0, 0.0, 0.0], ["F", 0.6667, 0.3333, -2.372], ["F", 0.3333, 0.6667, 2.372]], "relaxed_in": "r²SCAN+rVV10"}, "bulk_crystal": {"cell": {"a": 3.038, "c": 6.942}, "sites": [["Ti", "2d", "1/3", "2/3", 0.1635], ["C", "1a", 0, 0, 0], ["F", "2d", "1/3", "2/3", 0.6597]], "relaxed_in": "r²SCAN+rVV10", "starting_structure": "a guess, made by putting other elements into another crystal's structure, and relaxing or resizing it with learned potentials"}}, "ground_state": {"method": "r²SCAN+rVV10", "program": "dft", "energy_above_hull_meV_per_atom": 0, "magnetic_order": "none"}, "run_times": {"this_property": ["r²SCAN+rVV10 single point, 8 runs (5 atoms): from 8 s (324 k-points, cell with vacuum) to 32 s (3,240 k-points) on 4 vCPUs (AMD EPYC), summing to 2.2 min.", "r²SCAN+rVV10 single point (5 atoms, 3,240 k-points): 15 s on 16 vCPUs (AMD EPYC).", "r²SCAN+rVV10 relaxation in a fixed cell, 3 runs (5 atoms, 324 k-points, cell with vacuum): from 6 s to 7 s (both of those: 5 steps) on 16 vCPUs, summing to 19 s.", "r²SCAN+rVV10 single point with band energies (5 atoms, 324 k-points, bands at 182 k-points, cell with vacuum): 7 s on 16 vCPUs (AMD EPYC).", "Together these used 20 vCPU-minutes."]}}